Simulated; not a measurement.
{"material": "amorphous SiO₂/largely crystalline HfO₂ with an oxide layer of 75% Tc and 25% Ba", "family": "dipole layers between amorphous silica and largely crystalline hafnia", "design": {"dopant": "Tc", "codopant": "Ba", "share": 25}, "added_cations_1e14_per_cm2": {"Ba": 1.81, "Tc": 5.44}, "method": "Learned potentials made this structure. NEP89 quenched the two films, and PET-MAD relaxed them, and then, with every mass set to 25 u, melted the middle of the stack at 5000 K, held it at 3200 K for 4.5 ps, cooled it to 1400 K in 9 ps and then to 100 K, and relaxed it. r²SCAN at 500 eV (PAW, Γ point, dipole correction) then relaxed it for up to 12 steps, towards 0.12 eV/Å. Atoms tagged 0 stayed where the potentials put them, and those tagged 2 moved as one body. The undoped stacks' and crystalline oxides' values were calculated beforehand in the DFT code, with the same PAW files. A threshold shift is the vacuum step of a blank, which is the same stack with a layer of HfO₂, less this stack's. In trials with Tc alone, no chain of bonds joined the silica to the hafnia in 8 of 11 cells. The shift of such a cell is that of two separate faces with the oxide between them, and not of a bonded gate stack.", "check_against_measurements": "This method missed its check: for six elements, differences between mean shifts were 0.32 V off, where 0.25 was allowed and predicting no change gives 0.44. That supports a large change's direction, and not its size. The other quantities are unchecked. No measured shift was compared for Ba. No measured shift was compared for Tc.", "limits": "There is no silicon channel, gate metal or fixed charge, and the layer was put at the interface by hand. The potentials have no explicit long-range electrostatics. PET-MAD's energies favour large dipoles more than r²SCAN's do, so it probably exaggerates differences between layers. The slab's free faces can set its gap. The melt's height is fixed by an assumed volume for each oxide, which the added thickness mostly repeats.", "note": "This is one small glass. Its step scatters from glass to glass by 0.6 to 1.2 V, depending on the layer, so only the mean of many is a prediction. A state's shares are as the DFT code divides it among the atoms, and another division would give other shares.", "zero_of_the_shifts": "The blank only adds HfO₂ to HfO₂, which should shift nothing, yet its vacuum step lies 0.26 ± 0.05 V from that of the stack with no layer, for an unknown cause. So the zero of these shifts is unsure by about that much, and those from the blank were mostly more negative than the measured ones.", "r2SCAN": {"vacuum_step_hafnia_less_silica_eV": -1.649, "slab_gap_eV": 0.934, "highest_filled_state_shares": {"Si": 0.04, "O": 0.94, "Hf": 0.0, "Tc": 0.0, "Ba": 0.01}, "lowest_empty_state_shares": {"Si": 0.0, "O": 0.49, "Hf": 0.02, "Tc": 0.48, "Ba": 0.0}, "threshold_shift_V": 0.023, "largest_force_left_eV_per_angstrom": 0.797, "dopants": {"Ba": {"effective_coordination_number": 4.52, "oxygen_bond_angstrom": 2.628, "share_of_its_oxygens_on_Si": 0.36, "share_of_its_oxygens_on_Hf": 0.18}, "Tc": {"effective_coordination_number": 4.02, "oxygen_bond_angstrom": 1.723, "share_of_its_oxygens_on_Si": 0.08, "share_of_its_oxygens_on_Hf": 0.4}}, "Si_O_Si_bridges": 46, "oxygens_on_one_Si": 4, "O_O_bonds": 0}, "structure_from_the_learned_potentials": {"cell_angstrom": [10.5, 10.5, 32.0], "elements": "Si Si O O Si O O Si O Si Si Si O O O O Si Si O O O O Si O O O O O Si O Si O O O O O Si O Si O Si O O O O O O O O O Si O Si Si Si Si O Si O O O O O Si Si O O O O O O Si O O O O O O Hf O O O O O Hf O O Hf O Hf O O Hf O O O Hf Hf O Hf Hf O O Hf O O O O Hf Hf O Hf Hf Hf O O O O Hf O O O O O O O Hf O Hf Hf O O Hf O O O O Hf Hf Hf O Hf O O O O O O Tc O Ba O Ba Tc O O O O Tc O O O Tc Tc O O O O O Tc O O O O O", "tags": "1001111011100101110100101010010110101001110001111110100011100001001110101122122121122222211111211212222112122221212111122211111121222121212111221111111111111111111111111111111", "positions_angstrom": [[4.133, 3.113, 13.746], [10.06, 7.42, 6.419], [2.42, 7.739, 7.558], [3.735, 8.13, 9.892], [9.407, 1.501, 12.597], [0.674, 3.457, 9.582], [6.476, 3.891, 10.644], [6.4, 3.985, 6.966], [5.165, 8.397, 12.102], [2.686, 0.923, 12.127], [6.774, 1.311, 13.875], [7.18, 6.887, 6.113], [9.618, 8.591, 7.471], [4.114, 0.214, 12.126], [2.889, 2.609, 8.482], [0.863, 9.572, 10.132], [10.426, 4.02, 10.889], [7.741, 3.629, 9.685], [6.654, 5.325, 6.023], [0.662, 5.343, 11.456], [2.307, 5.9, 5.762], [6.117, 7.909, 5.383], [5.129, 4.585, 11.169], [0.992, 3.598, 6.956], [3.982, 4.128, 10.155], [8.722, 7.001, 5.554], [0.324, 8.0, 12.094], [6.251, 1.048, 8.53], [8.091, 9.01, 7.836], [2.906, 2.253, 13.016], [3.432, 8.661, 8.408], [2.265, 1.196, 10.583], [6.055, 4.128, 19.383], [0.709, 1.144, 8.403], [8.957, 4.45, 10.34], [4.889, 4.062, 7.535], [1.19, 6.602, 12.404], [2.571, 5.163, 8.236], [4.986, 8.916, 6.008], [1.588, 10.318, 12.638], [1.663, 0.258, 9.387], [9.643, 0.074, 11.805], [0.806, 8.001, 5.515], [0.138, 6.085, 7.18], [6.625, 2.439, 6.385], [6.399, 0.131, 10.985], [8.104, 2.005, 9.833], [3.618, 3.864, 15.022], [10.217, 2.777, 11.986], [8.846, 7.895, 18.47], [4.148, 7.402, 11.275], [2.778, 10.134, 8.401], [0.45, 9.562, 11.711], [1.266, 2.675, 8.291], [3.678, 4.028, 8.602], [6.469, 0.862, 6.905], [5.198, 6.19, 11.073], [5.507, 9.969, 12.148], [5.433, 2.146, 14.039], [7.447, 4.266, 8.165], [7.717, 10.283, 6.849], [4.834, 8.659, 7.614], [3.55, 8.438, 5.321], [7.253, 0.598, 9.714], [1.484, 5.181, 7.011], [7.299, 7.582, 7.599], [9.858, 1.076, 14.118], [8.024, 9.712, 9.297], [7.812, 1.851, 12.728], [5.354, 0.035, 5.98], [2.773, 6.952, 11.991], [2.321, 7.546, 5.943], [6.501, 8.259, 19.632], [3.714, 5.594, 18.455], [3.714, 4.361, 26.628], [6.16, 7.856, 26.676], [3.046, 0.867, 22.783], [6.479, 6.104, 24.864], [7.596, 0.856, 25.143], [5.491, 2.339, 21.654], [3.758, 6.1, 24.667], [10.336, 7.78, 22.513], [2.537, 7.839, 23.028], [9.013, 9.603, 24.667], [7.597, 4.355, 25.15], [8.967, 7.856, 26.624], [3.713, 0.856, 26.619], [2.348, 7.853, 25.145], [6.154, 0.851, 26.668], [4.631, 7.506, 19.166], [7.913, 0.855, 23.049], [2.228, 6.018, 20.893], [9.544, 9.616, 22.645], [3.785, 8.653, 20.54], [8.961, 0.858, 26.62], [6.714, 0.568, 19.344], [7.73, 6.47, 18.984], [10.261, 6.103, 26.253], [7.865, 7.873, 23.049], [2.348, 4.355, 25.15], [5.013, 9.601, 26.247], [6.478, 2.606, 24.861], [1.233, 9.604, 24.866], [6.591, 4.21, 21.553], [8.979, 9.012, 14.513], [6.158, 4.351, 26.679], [8.034, 2.702, 21.128], [9.007, 2.609, 24.667], [5.01, 6.102, 26.255], [2.344, 0.856, 25.148], [3.758, 2.612, 24.669], [9.3, 6.102, 22.535], [7.599, 7.853, 25.149], [3.743, 2.787, 22.589], [1.229, 6.103, 24.858], [4.998, 7.694, 22.971], [9.878, 3.321, 15.987], [10.314, 4.397, 22.494], [9.468, 2.587, 22.609], [8.965, 4.361, 26.625], [3.761, 9.601, 24.663], [1.228, 2.604, 24.858], [5.669, 9.917, 21.964], [6.165, 6.619, 17.781], [2.571, 4.358, 23.025], [1.672, 8.132, 15.91], [8.042, 9.724, 18.873], [10.484, 10.496, 16.324], [10.26, 9.603, 26.254], [3.683, 6.137, 22.524], [0.91, 7.851, 26.675], [0.904, 0.856, 26.677], [5.01, 2.604, 26.254], [7.819, 4.407, 23.079], [0.908, 4.352, 26.675], [0.413, 2.172, 20.686], [3.717, 7.854, 26.618], [3.711, 9.4, 22.446], [10.259, 2.604, 26.252], [6.438, 8.005, 21.71], [5.039, 4.517, 22.747], [6.869, 0.918, 21.279], [6.484, 9.602, 24.856], [9.007, 6.106, 24.667], [7.633, 1.238, 15.25], [1.17, 4.397, 18.781], [2.103, 0.855, 18.912], [9.791, 0.374, 18.83], [3.206, 8.826, 15.955], [7.612, 6.092, 21.067], [6.657, 7.178, 15.277], [7.979, 9.853, 16.803], [1.696, 5.022, 15.86], [9.069, 10.434, 15.441], [4.141, 2.942, 17.751], [3.472, 3.46, 20.385], [4.75, 4.173, 12.659], [3.903, 8.636, 17.583], [8.387, 3.783, 16.668], [7.344, 4.482, 15.486], [10.464, 0.871, 22.888], [7.695, 2.533, 17.538], [4.341, 4.028, 18.994], [0.705, 0.709, 19.828], [1.315, 7.097, 18.483], [1.045, 6.183, 13.911], [4.243, 7.917, 14.909], [5.036, 6.286, 20.804], [6.336, 10.253, 13.526], [1.057, 5.876, 19.623], [8.732, 5.081, 17.826], [3.146, 10.43, 15.471], [8.333, 9.698, 20.989], [9.945, 6.042, 20.254], [0.854, 9.9, 20.932]]}, "structure_after_r2SCAN": {"cell_angstrom": [10.5, 10.5, 32.0], "elements": "Si Si O O Si O O Si O Si Si Si O O O O Si Si O O O O Si O O O O O Si O Si O O O O O Si O Si O Si O O O O O O O O O Si O Si Si Si Si O Si O O O O O Si Si O O O O O O Si O O O O O O Hf O O O O O Hf O O Hf O Hf O O Hf O O O Hf Hf O Hf Hf O O Hf O O O O Hf Hf O Hf Hf Hf O O O O Hf O O O O O O O Hf O Hf Hf O O Hf O O O O Hf Hf Hf O Hf O O O O O O Tc O Ba O Ba Tc O O O O Tc O O O Tc Tc O O O O O Tc O O O O O", "tags": "1001111011100101110100101010010110101001110001111110100011100001001110101122122121122222211111211212222112122221212111122211111121222121212111221111111111111111111111111111111", "positions_angstrom": [[4.184, 3.141, 13.721], [10.06, 7.42, 6.419], [2.42, 7.739, 7.558], [3.703, 8.16, 9.904], [9.495, 1.661, 12.663], [0.704, 3.497, 9.574], [6.514, 3.942, 10.654], [6.4, 3.985, 6.966], [5.154, 8.439, 12.1], [2.774, 0.963, 12.112], [6.838, 1.357, 13.854], [7.18, 6.887, 6.113], [9.618, 8.591, 7.471], [4.222, 0.302, 12.125], [2.889, 2.609, 8.482], [0.835, 9.646, 10.208], [10.461, 4.109, 10.859], [7.764, 3.662, 9.684], [6.654, 5.325, 6.023], [0.686, 5.431, 11.447], [2.307, 5.9, 5.762], [6.117, 7.909, 5.383], [5.149, 4.621, 11.153], [0.992, 3.598, 6.956], [4.012, 4.118, 10.148], [8.722, 7.001, 5.554], [0.369, 8.065, 12.191], [6.251, 1.048, 8.53], [8.091, 9.01, 7.836], [2.954, 2.304, 12.982], [3.432, 8.661, 8.408], [2.313, 1.202, 10.578], [6.429, 5.053, 19.856], [0.709, 1.144, 8.403], [8.985, 4.502, 10.311], [4.889, 4.062, 7.535], [1.225, 6.647, 12.454], [2.571, 5.163, 8.236], [4.986, 8.916, 6.008], [1.72, 10.347, 12.677], [1.671, 0.269, 9.397], [9.753, 0.157, 12.066], [0.806, 8.001, 5.515], [0.138, 6.085, 7.18], [6.625, 2.439, 6.385], [6.485, 0.144, 11.002], [8.121, 2.036, 9.825], [3.672, 3.837, 15.019], [10.273, 2.878, 11.954], [9.344, 8.885, 18.897], [4.149, 7.433, 11.277], [2.778, 10.134, 8.401], [0.524, 9.623, 11.812], [1.266, 2.675, 8.291], [3.678, 4.028, 8.602], [6.469, 0.862, 6.905], [5.182, 6.222, 11.012], [5.574, 9.988, 12.146], [5.477, 2.152, 13.988], [7.447, 4.266, 8.165], [7.717, 10.283, 6.849], [4.834, 8.659, 7.614], [3.55, 8.438, 5.321], [7.281, 0.624, 9.7], [1.484, 5.181, 7.011], [7.299, 7.582, 7.599], [9.971, 1.604, 14.243], [8.06, 9.742, 9.288], [7.888, 1.923, 12.746], [5.354, 0.035, 5.98], [2.804, 6.996, 12.049], [2.321, 7.546, 5.943], [7.018, 9.309, 20.114], [4.208, 6.622, 18.97], [4.251, 5.444, 27.119], [6.697, 8.939, 27.167], [3.564, 1.935, 23.297], [7.016, 7.187, 25.355], [8.133, 1.939, 25.635], [5.978, 3.421, 22.124], [4.296, 7.184, 25.159], [10.849, 8.862, 22.949], [3.075, 8.911, 23.511], [9.55, 10.686, 25.158], [8.134, 5.438, 25.641], [9.504, 8.939, 27.116], [4.25, 1.94, 27.11], [2.885, 8.936, 25.637], [6.692, 1.934, 27.16], [5.142, 8.505, 19.677], [8.425, 1.941, 23.516], [2.704, 7.012, 21.376], [10.047, 10.692, 23.136], [4.309, 9.71, 21.012], [9.498, 1.941, 27.111], [7.284, 1.661, 19.792], [8.246, 7.482, 19.479], [10.798, 7.186, 26.744], [8.403, 8.982, 23.545], [2.885, 5.438, 25.641], [5.55, 10.685, 26.738], [7.015, 3.689, 25.353], [1.77, 10.687, 25.357], [7.064, 5.314, 22.048], [9.625, 9.604, 15.233], [6.695, 5.434, 27.17], [8.514, 3.808, 21.605], [9.544, 3.692, 25.159], [5.547, 7.185, 26.746], [2.882, 1.939, 25.639], [4.295, 3.695, 25.16], [9.811, 7.178, 23.024], [8.136, 8.936, 25.64], [4.251, 3.858, 23.086], [1.766, 7.186, 25.35], [5.539, 8.769, 23.419], [9.888, 4.25, 16.268], [10.81, 5.476, 22.991], [9.959, 3.67, 23.084], [9.502, 5.444, 27.116], [4.298, 10.684, 25.154], [1.765, 3.687, 25.349], [6.183, 11.025, 22.437], [6.645, 7.635, 18.33], [3.092, 5.439, 23.516], [2.031, 8.109, 16.527], [8.531, 10.729, 19.369], [10.768, 11.758, 16.649], [10.797, 10.686, 26.746], [4.194, 7.208, 23.007], [1.447, 8.935, 27.166], [1.441, 1.939, 27.168], [5.547, 3.687, 26.745], [8.314, 5.494, 23.562], [1.445, 5.435, 27.167], [0.797, 3.262, 21.097], [4.254, 8.938, 27.109], [4.248, 10.475, 22.928], [10.796, 3.688, 26.743], [6.993, 9.138, 22.197], [5.547, 5.582, 23.268], [7.381, 2.03, 21.733], [7.021, 10.686, 25.347], [9.544, 7.189, 25.158], [7.632, 1.274, 15.264], [1.64, 5.807, 19.0], [2.551, 2.051, 19.316], [10.27, 1.401, 19.24], [3.346, 9.176, 16.408], [8.097, 7.174, 21.562], [7.066, 8.589, 15.825], [8.443, 10.812, 17.31], [2.01, 5.26, 15.949], [9.432, 11.201, 15.799], [4.412, 4.001, 18.199], [3.872, 4.472, 20.875], [4.782, 4.213, 12.645], [4.254, 9.33, 17.934], [8.494, 4.938, 16.935], [7.755, 6.002, 15.826], [10.965, 1.951, 23.333], [7.403, 3.733, 17.338], [4.73, 5.027, 19.474], [1.164, 1.823, 20.229], [1.797, 8.542, 19.284], [1.076, 6.216, 13.956], [4.483, 8.511, 15.303], [5.513, 7.268, 21.268], [6.436, 10.272, 13.526], [1.53, 7.104, 20.102], [8.97, 5.844, 18.397], [2.845, 10.684, 15.87], [8.821, 10.751, 21.475], [10.404, 7.092, 20.726], [1.379, 11.049, 21.346]]}, "run_times": ["melt and quench of 2 cells with the learned potential PET-MAD, 64 runs (175 atoms): 2,248 to 10,662 s each on 4 vCPUs (AMD EPYC, Intel Xeon).", "r²SCAN relaxation, 127 runs (175 atoms): 218 to 2,602 s each on 16 vCPUs (AMD EPYC, Intel Xeon).", "HSE06 single point, 2 runs (175 atoms): 895 to 1,028 s each on 16 vCPUs (AMD EPYC)."]}